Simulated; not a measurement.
{"formula": "C12H16Br2O2", "space_group": "P-1", "property": "effective masses", "method": {"name": "r²SCAN+rVV10 without spin–orbit coupling or phonons, as the bare bands' conductivity masses, averaged over each edge's carriers at 300 K", "program": "The DFT code and BoltzTraP2 26.3.1"}, "notes": ["A carrier's mass is the harmonic mean over directions.", "The distance to the next band is the least at one k-point, among the states within 0.1 eV of the edge.", "A density-of-states mass gives the effective density of states at 300 K, and can lie under the conductivity mass where a band isn't parabolic.", "Coordinates of k are in the reciprocal axes of the conventional cell.", "The remaining notes are on the crystal's structure and ground state.", "In a crystal of molecules, the gap in r²SCAN+rVV10 was typically 35 to 45% narrower than by G₀W₀ in our tests."], "values": {"electron_mass_mₑ": 11, "electron_masses_by_direction_mₑ": {"at 14° from b": 6.6, "at 14° from the normal to the ab plane": 10, "at 5° from the normal to the bc plane": 32}, "electron_density_of_states_mass_mₑ": 6.1, "effective_density_of_conduction_states_at_300_K_per_cm3": 3.8e+20, "conduction_bottom_at": "zone-boundary point k = (0.5, 0, 0)", "distance_to_the_next_conduction_band_eV": 0.21, "hole_mass_mₑ": 9.9, "hole_masses_by_direction_mₑ": {"at 13° from [111]": 5.3, "at 17° from the normal to the ab plane": 17, "at 14° from [1−10]": 18}, "hole_density_of_states_mass_mₑ": 8.8, "effective_density_of_valence_states_at_300_K_per_cm3": 6.6e+20, "valence_top_at": "Γ", "distance_to_the_next_valence_band_eV": 0.01}, "structure": {"cell": {"a": 8.528, "b": 8.91, "c": 9.981, "alpha": 66.12, "beta": 77.8, "gamma": 62.99}, "sites": [["C", "2i", 0.0045, 0.2715, 0.0537], ["C", "2i", 0.0511, 0.7502, 0.0702], ["C", "2i", 0.0789, 0.0927, 0.1796], ["C", "2i", 0.1249, 0.5754, 0.1997], ["C", "2i", 0.131, 0.113, 0.3042], ["C", "2i", 0.1835, 0.601, 0.32], ["C", "2i", 0.2668, 0.923, 0.5345], ["C", "2i", 0.2754, 0.0623, 0.5579], ["C", "2i", 0.3365, 0.7468, 0.6375], ["C", "2i", 0.3489, 0.0276, 0.6853], ["C", "2i", 0.4055, 0.7139, 0.7649], ["C", "2i", 0.4106, 0.855, 0.7895], ["H", "2i", 0.0183, 0.9654, 0.7799], ["H", "2i", 0.0247, 0.521, 0.2443], ["H", "2i", 0.0189, 0.2063, 0.3491], ["H", "2i", 0.0622, 0.1502, 0.8919], ["H", "2i", 0.0719, 0.6957, 0.3635], ["H", "2i", 0.1088, 0.6307, 0.9064], ["H", "2i", 0.1032, 0.3278, 0.0119], ["H", "2i", 0.1498, 0.8064, 0.0278], ["H", "2i", 0.1949, -0.0028, 0.1402], ["H", "2i", 0.2361, 0.4752, 0.1609], ["H", "2i", 0.2351, 0.1621, 0.2688], ["H", "2i", 0.2406, 0.4743, 0.4109], ["H", "2i", 0.2267, 0.1977, 0.4782], ["H", "2i", 0.2829, 0.6563, 0.2769], ["H", "2i", 0.2922, 0.6545, 0.5151], ["H", "2i", 0.4547, 0.5782, 0.8447], ["O", "2i", 0.1962, 0.9387, 0.4181], ["O", "2i", 0.3333, 0.6092, 0.6133], ["Br", "2i", 0.363, 0.2231, 0.706], ["Br", "2i", 0.5028, 0.8042, 0.9672]], "relaxed_in": "r²SCAN+rVV10", "starting_structure": "a measured one from the Crystallography Open Database"}, "ground_state": {"method": "r²SCAN+rVV10", "program": "dft", "energy_above_hull_meV_per_atom": 165, "magnetic_order": "none"}, "notes_on_the_results": {"notes": ["The remaining notes are on the crystal's structure and ground state.", "Its volume ends 8% smaller than in the measured structure from which it began. The calculation leaves out thermal and zero-point expansion."], "on_the_method": {"known_error": "We have no test on crystals of molecules or on bands as narrow as its electrons' and holes', whose masses depend strongly on the functional, and whose real carriers often hop as small polarons."}}, "run_times": {"this_property": ["r²SCAN+rVV10 single point with band energies, 6 runs (64 atoms, 18 k-points): from 5 s (bands at 1 k-point) to 1.7 min (bands at 320 k-points) on 16 vCPUs, summing to 4.1 min.", "BoltzTraP2, band interpolation and Boltzmann transport (64 atoms, 5 bands, 325 irreducible k-points): 4 s on 4 vCPUs (AMD EPYC).", "Together these used 66 vCPU-minutes."]}}